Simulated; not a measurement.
{"formula": "Sr5Ca3Mn7FeO24", "space_group": "Cm", "property": "Bader charges", "method": {"name": "r²SCAN+U (U = 1.7 eV on Mn and 2.5 eV on Fe), with Bader's analysis of the density", "program": "our DFT code", "known_error": "In our tests on over 100 crystals, our DFT code's and VASP's mean charges of an element differed by 0.01 e in the median, and by about 0.3 e at most, in perchlorates, where our DFT code's match a calculation with all the electrons."}, "notes": ["Sites are numbered by element in the order of the structure's list, and are given only where an element's atoms differ by 0.05 e or more.", "A Bader charge is not an oxidation state: in a salt it's usually smaller, and in an alloy it also counts how the atoms share the space.", "Our own script averages the atoms' charges, and gives any maximum of the density on a bond between two like atoms of a non-metal or metalloid to those atoms.", "Electrons between the atoms, as in an electride, count as an atom's unless the density has a maximum there.", "The remaining notes are on the crystal's structure and ground state.", "r²SCAN+U can choose the wrong magnetic order, or give one to a crystal that really has none."], "caution": "The crystal's structure or ground state is in some doubt; see the notes after the results.", "values": {"mean_charges_e": {"Sr": 1.61, "Ca": 1.63, "Mn": 2.02, "Fe": 1.97, "O": -1.21}, "charges_of_unlike_sites_e": {"O1": -1.22, "O2": -1.17, "O3": -1.19, "O4": -1.22, "O5": -1.2, "O6": -1.21, "O7": -1.2, "O8": -1.22, "O9": -1.23, "O10": -1.23, "O11": -1.22, "O12": -1.2, "O13": -1.19, "O14": -1.23}, "mean_basin_volumes_Å3": {"Sr": 14.5, "Ca": 11.3, "Mn": 6.5, "Fe": 6.5, "O": 11.4}}, "structure": {"cell": {"a": 10.755, "b": 10.678, "c": 7.537, "beta": 90}, "sites": [["Sr", "2a", 0.0008, 0, 0], ["Sr", "2a", 0.0001, 0, 0.4998], ["Sr", "2a", 0.5, 0, 0], ["Sr", "4b", 0.2483, 0.2508, 0.0001], ["Ca", "2a", 0.4973, 0, 0.4992], ["Ca", "4b", 0.2497, 0.2497, 0.4996], ["Mn", "2a", 0.2501, 0, 0.2529], ["Mn", "2a", 0.7478, 0, 0.2531], ["Mn", "2a", 0.7477, 0, 0.7467], ["Mn", "4b", 0.4997, 0.249, 0.2531], ["Mn", "4b", 0.4996, 0.2489, 0.747], ["Fe", "2a", 0.25, 0, 0.747], ["O", "2a", 0.2675, 0, 0.0009], ["O", "2a", 0.2306, 0, 0.4985], ["O", "2a", 0.7202, 0, 0.4999], ["O", "2a", 0.7695, 0, 0], ["O", "4b", 0.124, 0.1259, 0.7649], ["O", "4b", 0.1234, 0.3756, 0.2295], ["O", "4b", 0.1235, 0.3756, 0.77], ["O", "4b", 0.1245, 0.1254, 0.2337], ["O", "4b", 0.3709, 0.3721, 0.2786], ["O", "4b", 0.3708, 0.3722, 0.7215], ["O", "4b", 0.375, 0.1247, 0.2801], ["O", "4b", 0.3756, 0.1252, 0.7194], ["O", "4b", 0.5273, 0.2461, 0.4994], ["O", "4b", 0.4802, 0.2508, 0.0001]], "relaxed_in": "r²SCAN+U (U = 1.7 eV on Mn and 2.5 eV on Fe)", "starting_structure": "a calculated one from the Materials Project"}, "ground_state": {"method": "r²SCAN+U", "program": "our DFT code", "energy_above_hull_meV_per_atom": 43, "magnetic_order": "ferrimagnetic"}, "notes_on_the_results": {"notes": ["The remaining notes are on the crystal's structure and ground state.", "The crystal comes out as a metal with its U, which suits insulators: a U favours moments, and an order of charges or orbitals that would open a gap can be missed."]}, "run_times": {"this_property": ["Our DFT code, r²SCAN+U single point with Bader charges (40 atoms, 200 k-points, spin-polarised): 2.6 min on 16 vCPUs (AMD EPYC)."]}}